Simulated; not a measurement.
{"material": "amorphous Hf₅₆Zr₃₉Ti₅ oxide", "nominal_atomic_percent": {"Hf": 18.67, "O": 66.67, "Ti": 1.67, "Zr": 13.0}, "how_its_cells_were_made": "The learned potential PET-MAD-S 1.6 cooled 6 melts of about 100 atoms (starting temperature 4300 to 4500 K) at 94 to 290 K/ps, with its pressure corrected to DFT's, to 45% of their starting temperature, and then to 300 K in a few ps. VASP, in r²SCAN+rVV10 without spin, then relaxed each glass's atoms and volume at 0 K. Springs kept the hot anions from pairing. So fast a quench leaves more disorder than a real glass has, and the composition may really crystallise or unmix.", "cell": "Number 3 of 6. One cell's values scatter about the glass's.", "atoms_in_the_cell": {"Hf": 18, "O": 66, "Ti": 2, "Zr": 13}, "structure": {"method": "A learned potential's quench, last relaxed in r²SCAN+rVV10 by our DFT code.", "cubic_cell_side_angstrom": 10.697, "positions_angstrom": {"Hf": [[0.8, 1.77, 5.46], [9.02, 3.24, 0.36], [8.21, 0.09, 5.16], [0.35, 6.56, 4.01], [4.28, 0.85, 9.15], [5.67, 2.4, 6.51], [7.84, 1.1, 9.18], [9.99, 8.76, 10.3], [2.6, 3.83, 7.28], [8.78, 6.7, 1.73], [9.89, 1.05, 2.45], [2.07, 8.9, 5.44], [7.93, 7.53, 4.76], [6.66, 0.22, 1.38], [6.37, 4.79, 10.5], [10.16, 7.27, 7.11], [2.46, 8.82, 8.82], [1.03, 5.96, 10.08]], "O": [[9.14, 8.53, 8.42], [2.93, 7.04, 9.93], [4.81, 0.57, 5.74], [8.38, 1.19, 0.58], [6.17, 3.52, 1.7], [0.6, 7.62, 8.99], [2.81, 2.64, 5.37], [1.75, 5.03, 3.87], [1.13, 7.09, 5.84], [10.05, 10.6, 9.39], [6.11, 1.13, 8.08], [10.27, 5.3, 2.52], [7.89, 0.61, 3.04], [5.55, 1.29, 0.03], [8.22, 7.93, 0.25], [7.35, 3.17, 9.75], [7.58, 6.55, 6.51], [3.14, 3.07, 2.73], [5.3, 1.23, 2.65], [4.35, 5.9, 2.96], [7.21, 1.8, 5.28], [4.42, 9.44, 9.55], [5.93, 9.16, 1.68], [8.33, 0.31, 7.23], [4.42, 4.32, 0.04], [3.96, 9.11, 4.36], [0.01, 7.24, 0.79], [3.91, 5.13, 6.27], [2.05, 0.21, 5.14], [0.88, 9.19, 7.15], [7.09, 7.0, 2.97], [1.51, 9.59, 10.5], [0.6, 2.31, 3.5], [7.68, 4.47, 4.42], [9.65, 2.25, 9.29], [0.28, 2.23, 0.91], [1.35, 8.31, 3.59], [7.14, 10.07, 10.03], [10.45, 10.03, 1.58], [6.19, 6.13, 8.98], [5.56, 7.29, 5.19], [3.41, 8.03, 1.79], [2.65, 0.25, 2.5], [2.01, 5.06, 0.95], [9.02, 3.19, 6.67], [0.82, 3.62, 6.34], [1.53, 2.8, 8.74], [5.15, 3.09, 4.54], [2.49, 0.17, 8.51], [1.54, 5.22, 8.28], [0.19, 1.04, 7.21], [9.24, 8.87, 5.88], [9.45, 7.72, 3.36], [9.55, 6.12, 5.31], [8.09, 5.08, 0.77], [9.49, 5.51, 7.81], [10.37, 4.52, 10.2], [8.92, 2.94, 2.4], [4.1, 2.59, 7.88], [3.02, 1.64, 10.59], [6.87, 9.35, 4.74], [3.43, 8.55, 6.94], [5.65, 6.75, 0.59], [10.01, 0.54, 4.51], [6.48, 4.26, 6.87], [5.97, 8.31, 7.72]], "Ti": [[8.28, 4.71, 6.14], [9.97, 10.15, 7.54]], "Zr": [[5.16, 7.87, 3.05], [6.21, 8.28, 9.83], [10.4, 3.74, 8.1], [3.69, 4.52, 4.26], [0.97, 3.86, 2.29], [3.72, 6.21, 0.88], [5.69, 6.21, 7.02], [3.67, 1.15, 4.08], [1.04, 1.22, 9.75], [1.81, 9.36, 1.85], [4.35, 2.56, 1.17], [7.07, 2.86, 3.41], [5.2, 9.25, 6.07]]}}, "density": {"method": "The volume that VASP's r²SCAN+rVV10 gave after the learned potential's quench.", "known_error": "It was 4% from the measured density (root mean square) in 45 oxide glasses and dense films.", "g_per_cm3": 7.53}, "thermal_conductivity": {"method": "Calculated by the harmonic theory of Allen and Feldman, in r²SCAN+rVV10 without spin, by our plane-wave PAW DFT code. That relaxed the cell's atoms again at its volume, to 0.003 eV/Å, and found its force constants by perturbation theory, at 500 eV and Γ. They were interpolated to 4×4×4 wavevectors, with the long-ranged forces of the Born charges. A mode's diffusivity sums its couplings to the others by the heat flux, and we gave that sum's delta function a Gaussian's standard deviation of 1.2 meV, which is four spacings of the lower half of the modes. The modes have Bose–Einstein statistics, and the structure is frozen at every temperature. Anharmonicity, the long free paths of sound waves, any electrons' heat and a film's interfaces are left out.", "known_error": "It usually reads low, and it failed its check on films. For about 55 bulk oxide glasses at room temperature, it gave a median 0.8 of the measured value, and 0.65 to 1.1 for eight in ten. About a quarter of those were measured as diffusivities, which we multiplied by our own heat capacities. For 19 oxide and nitride films the median was 0.8 too, but that range was 0.5 to 1.6, and it predicted the changes between one laboratory's films no better than assuming none. In–Zn and In–Ga–Zn oxides read 0.45 to 0.75, and no oxide of Hf or Zr could be checked. Other temperatures are nearly unchecked, and the cold values can be much lower still, as Si₃N₄'s was at 100 K.", "at_300_k_w_per_m_k": 0.9, "along_x_y_and_z_at_300_k_w_per_m_k": [0.9, 0.882, 0.917], "by_temperature_w_per_m_k": {"100 K": 0.424, "150 K": 0.601, "200 K": 0.735, "250 K": 0.831, "300 K": 0.9, "400 K": 0.985, "500 K": 1.03, "600 K": 1.06}}, "dielectric_response": {"method": "Perturbation theory in r²SCAN+rVV10 by our DFT code, on a shifted 2×2×2 mesh, with the ions' part from the harmonic modes at Γ. One soft mode can dominate that part in a cell.", "known_error": "These weren't themselves checked against measurements. In 356 oxide cells both constants were a median 2% above those of a method in VASP, whose static constant erred by about 25% against measured oxides. That one was 1.6 to 1.8 times too high for five of nine films with much La or Zr, and only 0.4 to 0.6 of the four highest measured constants, those of Nb₂O₅, SrTa₂O₆, LaLuO₃ and a bismuth borate.", "electronic_dielectric_constant": 4.58, "static_dielectric_constant": 22.3, "mean_born_charges_e": {"Hf": 5.02, "O": -2.55, "Ti": 4.74, "Zr": 5.27}}, "notes_on_the_results": {"remarks": ["1 of the 6 melts showed Bragg peaks at first, and ended amorphous only when cooled again, faster."]}, "run_times": ["r²SCAN+rVV10 relaxation, perturbation theory with a field and Allen–Feldman sums in our DFT code (99 atoms): 717 s on 16 vCPUs (AMD EPYC)."]}